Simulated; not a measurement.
{"formula": "Na2CeThSe4", "space_group": "P2/m", "property": "relaxed structure and formation energy", "method": {"name": "r²SCAN+rVV10", "program": "our DFT code"}, "notes": ["A learned potential took the relaxation's first steps, and DFT finished it. No distortion of lower symmetry was looked for, except any that an order of spins or orbitals brings, so the crystal may be unstable against one.", "The values with spin–orbit coupling rest on a further run, with no atom moved and the spins started along c. All the others leave it out. In our tests on ThN and ThTe, the coupling raised the formation energy by 0.01 eV per atom in our DFT code, but by 0.06 and 0.03 in VASP.", "The hull is built from a list of measured and predicted phases of these elements, in the same method. Most of those were relaxed by a learned potential and then loosely by DFT, which in a few left the potential's cell as it was.", "In our tests the cohesive energies of Th to Cm missed by up to 1 eV per atom.", "The states at the Fermi level are averaged over about 0.1 eV.", "A label such as Na1 counts that element's sites, in the structure's order.", "The formation energy is relative to bcc Na, fcc Ce, fcc Th and trigonal Se.", "Our list of phases has no other structure of this formula, so none was compared.", "r²SCAN leaves the 4f electron of trivalent Ce at the Fermi level, which can make an insulator a metal. A partly filled 4f shell has several states in r²SCAN, and a calculation can end in one that is up to 0.1 eV per atom above the lowest.", "Thorium has no stable isotope, so this crystal is radioactive.", "r²SCAN+rVV10 can give a metal moments that are too large, or that the real one lacks, and can choose the wrong order.", "The moment on Ce is the spin alone, without the orbital moment, which opposes the spin and is usually larger."], "caution": "Some of these results are doubtful; see the notes after them.", "values": {"formation_energy_eV_per_atom": -1.819, "energy_above_hull_meV_per_atom": 38, "cohesive_energy_eV_per_atom": 4.79, "band_gap_eV": 0.0, "states_at_fermi_level_per_eV_per_atom": 0.57, "unenhanced_sommerfeld_coefficient_mJ_per_K2_per_mol_of_atoms": 1.35, "density_g_per_cm3": 5.68, "volume_Å3_per_atom": 26.81, "magnetic_order": "antiferromagnetic", "kind_of_order_is_decided_in_this_method": false, "net_moment_μB_per_formula_unit": 0.0, "formation_energy_with_spin_orbit_eV_per_atom": -1.817, "band_gap_with_spin_orbit_eV": 0.0, "states_at_fermi_level_with_spin_orbit_per_eV_per_atom": 0.59, "dimensions_of_bonding": 3, "is_polar": false, "nearest_neighbours_Å": {"Th–Se": 2.94, "Na–Se": 2.98, "Ce–Se": 2.99}, "neighbours": {"Na1": "6 Se (4 at 3.02 and 2 at 3.05 Å) [NaSe₆ octahedron]", "Na2": "6 Se (2 at 2.98 and 4 at 3.00 Å) [NaSe₆ octahedron]", "Ce": "6 Se (4 at 2.99 and 2 at 3.00 Å) [CeSe₆ octahedron]", "Th": "6 Se (2 at 2.94 and 4 at 2.96 Å) [ThSe₆ octahedron]", "Se1": "1 Th at 2.94 Å, 2 Ce at 2.99 Å and 3 Na (2 at 3.00 and 1 at 3.05 Å)", "Se2": "2 Th at 2.96 Å, 3 Na (1 at 2.98 and 2 at 3.02 Å) and 1 Ce at 3.00 Å"}, "lowest_mixture_of_other_formulas": [{"formula": "Na2ThSe3", "space_group": "C2/m", "share_of_atoms": 0.625, "formation_energy_eV_per_atom": -1.76, "structure_is_from": "Alexandria"}, {"formula": "NaCe3Se4", "space_group": "Pm-3m", "share_of_atoms": 0.333, "formation_energy_eV_per_atom": -2.052, "structure_is_from": "Alexandria"}, {"formula": "ThSe", "space_group": "P4/nmm", "share_of_atoms": 0.042, "formation_energy_eV_per_atom": -1.748, "structure_is_from": "our own calculations"}], "energy_above_that_mixture_meV_per_atom": 38}, "structure": {"cell": {"a": 7.335, "b": 4.216, "c": 7.346, "beta": 109.23}, "sites": [["Na", "1a", 0, 0, 0], ["Na", "1e", 0.5, 0.5, 0], ["Ce", "1f", 0, 0.5, 0.5], ["Th", "1g", 0.5, 0, 0.5], ["Se", "2m", 0.2545, 0, 0.7451], ["Se", "2n", 0.2559, 0.5, 0.2543]], "relaxed_in": "r²SCAN+rVV10", "before_relaxation": {"source": "a calculated one from the Alexandria database", "space_group": "P2/m", "cell": {"a": 7.341, "b": 4.23, "c": 7.494, "beta": 108.98}, "sites": [["Na", "1a", 0, 0, 0], ["Na", "1e", 0.5, 0.5, 0], ["Ce", "1f", 0, 0.5, 0.5], ["Th", "1g", 0.5, 0, 0.5], ["Se", "2m", 0.2513, 0, 0.7403], ["Se", "2n", 0.2567, 0.5, 0.2591]]}}, "notes_on_the_results": {"notes": ["Through its 6 Se, Na1 shares edges with 6 Na, 4 Ce and 2 Th, and corners with 6 Th. Through its 6 Se, Na2 shares edges with 6 Na, 2 Ce and 4 Th, and corners with 6 Ce. Through its 6 Se, Ce shares edges with 6 Na, 2 Ce and 4 Th, and corners with 6 Na. Through its 6 Se, Th shares edges with 6 Na, 4 Ce and 2 Th, and corners with 6 Na.", "The magnetic order is undecided, since the lowest states are too close to rank with confidence."], "on_the_method": {"known_error": "On compounds with a large volume per atom in our tests, it missed measured formation enthalpies by 0.06 eV per atom and volumes by 1.7% on average. Its competing phases and elements may have used any of our builds. Put on one zero, their energies agreed within 0.13 meV per atom in nine of ten, but about one magnetic run in fifty ended in another state."}}, "run_times": {"relaxation_and_ground_state": ["The learned potential PET-MAD, first guess at the structure, which DFT may not use (8 atoms): 9 s on 4 vCPUs (Intel Xeon).", "Our DFT code, r²SCAN+rVV10 single point (8 atoms, 48 k-points, spin-polarised): 2.1 min on 4 vCPUs (Intel Xeon).", "Our DFT code, r²SCAN+rVV10 single point, 16 runs (spin-polarised): from 15 s (8 atoms, 240 k-points, light settings) to 2.1 min (32 atoms, 60 k-points, light settings) on 16 vCPUs, summing to 16 min.", "Our DFT code, r²SCAN+rVV10 relaxation (8 atoms, 200 k-points, spin-polarised, 6 steps): 3.1 min on 16 vCPUs (Intel Xeon).", "Our DFT code, r²SCAN+rVV10 single point (8 atoms, 240 k-points, light settings): 9 s on 16 vCPUs (Intel Xeon).", "Our DFT code, r²SCAN+rVV10 single point with band energies (16 atoms, 216 k-points, bands at 183 k-points, spin-polarised): 75 s on 16 vCPUs (AMD EPYC).", "Our DFT code, r²SCAN+rVV10 single point with density of states (16 atoms, 40 k-points, 320-point k-mesh for the density of states, spin-polarised): 84 s on 16 vCPUs (Intel Xeon).", "Our DFT code, r²SCAN+rVV10+SOC single point with density of states (16 atoms, 40 k-points, 320-point k-mesh for the density of states): 33 min on 16 vCPUs (Intel Xeon).", "Together these used 15 vCPU-hours."]}}